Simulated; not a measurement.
{"formula": "NbW3", "space_group": "P4/mmm", "property": "orbital make-up of the electronic states", "method": {"name": "r²SCAN, with Löwdin's projections of the states", "program": "our DFT code", "known_error": "In our tests on 61 crystals, our DFT code and VASP agreed within 0.05 eV on a centre and 1 point on a share nine times in ten, but another choice of orbitals often changes a share by 10 to 60% of itself, and typically moves a centre by 0.1 eV, or by 0.3 for an early metal's d and 0.7 for a metal's p."}, "notes": ["Our DFT code projects the states on free atoms' orbitals, made orthogonal by Löwdin's method, and our own script averages over energy, so counts and shares are approximate.", "A shell's centre is the mean energy of the middle 80% of its filled states, over all its element's atoms, and its marks are the means around their 10% and 90% points. Its count includes its share of the bonds, so a formally empty shell has one too.", "Energies are from the Fermi level, and states are counted down to −17 eV. A shell may have gaps between its marks, so its centre is a mean and needn't be a level. Weight in a distant band can pull a mark far out, and the centre too.", "Densities of states are of both spins, and are converged to about 5%, except beside narrow peaks and in dips. Those at the Fermi level are averaged over about 0.1 eV, so beside a steep edge they take in its tail.", "The rest of the states lies in shells that aren't named, such as most elements' outer s, or in no orbital, as between the atoms. Most metals' empty p shells aren't projected on, so their neighbours' counts and shares take in part of that weight.", "These states are calculated without spin–orbit coupling, which would split W 5d."], "structure": {"cell": {"a": 4.52, "c": 3.195}, "sites": [["Nb", "1a", 0, 0, 0], ["W", "1c", 0.5, 0.5, 0], ["W", "2e", 0, 0.5, 0.5]], "relaxed_in": "r²SCAN", "starting_structure": "a calculated one from the Alexandria database"}, "values": {"filled_shells": {"Nb 4d": {"electrons_per_atom": 4.3, "centre_eV": -2.54, "lower_mark_eV": -4.8, "upper_mark_eV": -0.8}, "W 5d": {"electrons_per_atom": 4.9, "centre_eV": -2.62, "lower_mark_eV": -4.7, "upper_mark_eV": -0.9}}, "states_at_the_fermi_level_per_eV_per_atom": 0.37, "mean_states_per_eV_per_atom_in_ranges_from_the_fermi_level": {"−1.5 to 0 eV": 0.92, "−0.3 to 0 eV": 0.37, "0 to 0.3 eV": 0.36, "0 to 1.5 eV": 0.48}, "shares_at_the_fermi_level_percent": {"W 5d": 60, "Nb 4d": 17, "the rest": 23}, "states_at_the_fermi_level_per_eV_per_atom_of_its_element": {"Nb 4d": 0.26, "W 5d": 0.3}}, "ground_state": {"method": "r²SCAN", "program": "our DFT code", "energy_above_hull_meV_per_atom": 10, "magnetic_order": "none"}, "notes_on_the_results": {"notes": ["Within 1.5 eV of the Fermi level the density of states, per eV and atom and averaged over about 0.1 eV, is highest (1.58) at the lower end of that range. Within 1.5 eV of the Fermi level it is lowest (0.34) at +0.05 eV.", "The remaining notes are on the crystal's structure and ground state.", "The crystal lies 10 meV per atom above another structure of this formula, one built by analogy with a form of TaW₃, in space group Fm-3m."]}, "run_times": {"this_property": ["Our DFT code, r²SCAN single point with density of states (4 atoms, 704 k-points, 4,725-point k-mesh for the density of states): 33 s on 4 vCPUs (Intel Xeon)."]}}